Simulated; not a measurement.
{"material": "amorphous SiO₂/largely crystalline HfO₂ with an oxide layer of 50% Dy and 50% Mg", "family": "dipole layers between amorphous silica and largely crystalline hafnia", "design": {"dopant": "Mg", "codopant": "Dy", "share": 50}, "added_cations_1e14_per_cm2": {"Dy": 3.63, "Mg": 3.63}, "method": "Learned potentials made this structure. NEP89 quenched the two films, and PET-MAD relaxed them, and then, with every mass set to 25 u, melted the middle of the stack at 5000 K, held it at 3200 K for 4.5 ps, cooled it to 1400 K in 9 ps and then to 100 K, and relaxed it. r²SCAN in our DFT code at 500 eV (PAW, Γ point, dipole correction) then relaxed it for up to 12 steps, towards 0.12 eV/Å. Atoms tagged 0 stayed where the potentials put them, and those tagged 2 moved as one body. The undoped stacks' and crystalline oxides' values were calculated beforehand in our DFT code, with the same PAW files. A threshold shift is the vacuum step of a blank, which is the same stack with a layer of HfO₂, less this stack's. The learned potential is poor for open 4f shells, so it melted Y in place of Dy, and only the DFT relaxation tells the two apart. There Dy is trivalent, with its 4f electrons held in the core, so their levels are left out of the gap.", "check_against_measurements": "This method missed its check: for six elements, differences between mean shifts were 0.32 V off, where 0.25 was allowed and predicting no change gives 0.44. That supports a large change's direction, and not its size. The other quantities are unchecked. Measured with Dy alone, in other stacks: about −0.25 V from a 1 nm cap, of which an unknown share reached the interface (Van Elshocht et al., Journal of Vacuum Science and Technology B 27, 209, 2009).", "limits": "There is no silicon channel, gate metal or fixed charge, and the layer was put at the interface by hand. The potentials have no explicit long-range electrostatics. PET-MAD's energies favour large dipoles more than r²SCAN's do, so it probably exaggerates differences between layers. The slab's free faces can set its gap. The melt's height is fixed by an assumed volume for each oxide, which the added thickness mostly repeats.", "note": "This is one small glass. Its step scatters from glass to glass by 0.6 to 1.2 V, depending on the layer, so only the mean of many is a prediction. A state's shares are as our DFT code divides it among the atoms, and another division would give other shares.", "caution": "Some of these results are doubtful; see the notes after them.", "zero_of_the_shifts": "The blank only adds HfO₂ to HfO₂, which should shift nothing, yet its vacuum step lies 0.26 ± 0.05 V from that of the stack with no layer, for an unknown cause. So the zero of these shifts is unsure by about that much, and those from the blank were mostly more negative than the measured ones.", "threshold_shift_of_all_cells_V": {"mean": -0.388, "standard_error": 0.078, "cells": 128, "mean_from_the_stack_with_no_layer": -0.124}, "r2SCAN": {"vacuum_step_hafnia_less_silica_eV": -2.185, "slab_gap_eV": 3.179, "highest_filled_state_shares": {"O": 0.95, "Si": 0.03, "Hf": 0.01, "Dy": 0.0, "Mg": 0.02}, "lowest_empty_state_shares": {"O": 0.4, "Si": 0.0, "Hf": 0.6, "Dy": 0.0, "Mg": 0.0}, "threshold_shift_V": 1.04, "largest_force_left_eV_per_angstrom": 0.049, "dopants": {"Dy": {"effective_coordination_number": 4.83, "oxygen_bond_angstrom": 2.242, "share_of_its_oxygens_on_Si": 0.83, "share_of_its_oxygens_on_Hf": 0.28}, "Mg": {"effective_coordination_number": 4.08, "oxygen_bond_angstrom": 2.003, "share_of_its_oxygens_on_Si": 0.76, "share_of_its_oxygens_on_Hf": 0.35}}, "Si_O_Si_bridges": 37, "oxygens_on_one_Si": 23, "O_O_bonds": 0}, "structure_from_the_learned_potentials": {"cell_angstrom": [10.5, 10.5, 29.0], "elements": "O O O O O O O O O Si O O Si Si O Si Si Si O O O O O O O Si O O O O O Si O O O O O O O O O O Si Si Si O Si O O O Si O O O Si Si O O Si Si Si O Si O Si Si O O Si O Si Si O Hf O O Hf Hf Hf O O Hf Hf O O O O Hf O O O O Hf Hf Hf Hf Hf O O O O Hf Hf O O O Hf O Hf O O O Hf Hf O O Hf O O Hf O Hf O O O Hf Hf O O O O O O Hf O O O O O O O O O O Dy Mg Dy Mg O Mg Dy Dy O O O O Mg O O O O O", "tags": "011011101101010001010010001001110010000111001101111111010001000001001111211122121221111211221111112221122222122211212222221212211111221222121111111111111111111111", "positions_angstrom": [[2.528, 2.356, 8.042], [2.248, 7.945, 11.39], [8.894, 2.673, 11.365], [9.384, 2.866, 5.77], [3.504, 2.858, 12.643], [2.017, 4.816, 11.248], [5.404, 5.663, 17.928], [5.701, 1.542, 8.428], [3.7, 3.02, 10.083], [2.089, 8.216, 12.983], [9.777, 0.232, 6.039], [7.556, 9.754, 10.164], [1.121, 2.605, 8.816], [10.205, 1.784, 11.344], [4.651, 5.591, 5.5], [5.046, 5.304, 8.654], [5.757, 1.38, 6.815], [9.185, 9.558, 10.093], [10.267, 6.33, 7.855], [0.675, 8.928, 13.28], [6.161, 8.542, 8.157], [0.676, 4.146, 8.66], [3.995, 9.846, 15.823], [8.3, 8.687, 6.488], [2.06, 7.514, 8.64], [2.782, 2.344, 6.424], [3.217, 9.326, 13.382], [6.246, 7.569, 5.714], [6.214, 5.723, 7.622], [9.653, 8.065, 10.568], [2.282, 6.822, 13.759], [8.287, 4.191, 15.622], [2.756, 3.814, 5.736], [6.211, 10.37, 6.34], [6.627, 7.445, 10.611], [10.495, 1.789, 7.975], [9.468, 9.701, 8.494], [2.093, 6.323, 6.331], [4.251, 1.66, 6.202], [4.826, 9.372, 10.202], [0.964, 2.152, 10.324], [5.629, 1.914, 11.222], [6.706, 8.83, 6.66], [8.045, 3.649, 6.356], [3.362, 0.014, 14.422], [6.601, 8.965, 15.941], [3.29, 5.213, 6.318], [5.352, 7.008, 12.832], [9.035, 3.302, 14.51], [4.665, 6.298, 9.895], [4.989, 2.144, 12.729], [5.818, 3.995, 9.329], [0.49, 1.962, 12.752], [0.008, 8.613, 15.804], [1.117, 7.121, 7.369], [5.016, 8.604, 16.173], [1.428, 1.684, 5.775], [7.371, 4.934, 5.528], [9.78, 4.975, 8.621], [3.314, 3.93, 11.382], [6.162, 5.963, 6.017], [6.855, 2.518, 6.379], [9.676, 9.382, 6.923], [8.59, 4.231, 7.796], [10.389, 1.69, 6.343], [6.257, 8.86, 9.79], [3.717, 4.89, 7.849], [0.492, 8.458, 6.678], [5.695, 6.166, 11.452], [9.493, 5.4, 10.122], [5.232, 2.518, 9.714], [9.985, 9.162, 14.368], [3.576, 9.019, 23.5], [3.612, 4.521, 17.774], [2.3, 3.122, 18.482], [10.474, 5.458, 19.628], [1.827, 2.618, 23.07], [1.828, 7.867, 23.068], [0.405, 4.11, 17.841], [7.079, 6.578, 23.436], [7.346, 5.395, 19.773], [3.576, 5.203, 21.97], [5.327, 7.866, 23.068], [5.071, 3.08, 18.203], [3.574, 5.49, 19.757], [7.3, 2.633, 19.332], [10.342, 2.595, 19.051], [0.08, 10.454, 21.969], [0.039, 8.015, 19.508], [4.993, 8.552, 17.818], [0.075, 3.769, 23.493], [5.326, 9.334, 21.68], [1.66, 1.415, 19.318], [5.504, 1.406, 19.279], [5.119, 7.056, 19.435], [0.302, 1.866, 14.646], [6.882, 4.231, 18.207], [4.023, 4.068, 15.845], [0.078, 6.579, 23.436], [3.578, 1.329, 23.442], [1.828, 4.083, 21.678], [7.2, 9.359, 17.929], [0.128, 9.14, 17.664], [8.829, 9.338, 21.676], [1.829, 1.356, 21.488], [8.83, 6.608, 21.482], [8.827, 2.616, 23.063], [0.078, 9.021, 23.494], [8.874, 1.283, 19.395], [7.074, 3.767, 23.489], [5.324, 1.354, 21.482], [7.078, 1.328, 23.433], [8.852, 6.889, 19.401], [1.791, 6.885, 19.321], [5.327, 6.606, 21.485], [6.078, 2.927, 13.636], [5.325, 2.617, 23.063], [8.826, 4.086, 21.675], [8.833, 1.358, 21.48], [0.076, 5.202, 21.968], [1.83, 6.605, 21.485], [7.077, 10.451, 21.967], [0.049, 0.202, 19.929], [3.577, 3.77, 23.496], [8.87, 0.053, 17.815], [7.076, 5.203, 21.968], [3.577, 10.452, 21.974], [1.854, 5.55, 17.676], [8.721, 7.964, 17.7], [8.882, 4.622, 17.2], [6.972, 7.972, 19.48], [3.622, 0.54, 19.623], [1.83, 9.331, 21.676], [8.828, 7.869, 23.064], [7.063, 0.1, 19.806], [3.577, 6.578, 23.44], [0.077, 1.328, 23.44], [5.325, 4.084, 21.674], [3.459, 8.072, 19.78], [7.078, 9.019, 23.493], [7.648, 5.497, 14.974], [2.174, 0.974, 14.846], [1.876, 8.142, 17.774], [0.607, 3.175, 16.186], [6.989, 7.388, 14.309], [3.209, 9.484, 18.275], [5.311, 2.24, 15.78], [3.479, 8.119, 9.89], [5.901, 0.624, 17.516], [7.803, 3.609, 12.63], [3.971, 5.676, 14.089], [0.955, 6.527, 10.419], [7.059, 3.313, 16.331], [9.725, 0.249, 14.687], [7.118, 5.37, 11.822], [1.56, 0.187, 17.814], [8.336, 6.66, 10.927], [4.813, 7.217, 15.43], [4.557, 4.921, 11.912], [9.884, 0.213, 10.964], [8.695, 8.419, 13.769], [4.659, 0.92, 13.853]]}, "structure_after_r2SCAN": {"cell_angstrom": [10.5, 10.5, 29.0], "elements": "O O O O O O O O O Si O O Si Si O Si Si Si O O O O O O O Si O O O O O Si O O O O O O O O O O Si Si Si O Si O O O Si O O O Si Si O O Si Si Si O Si O Si Si O O Si O Si Si O Hf O O Hf Hf Hf O O Hf Hf O O O O Hf O O O O Hf Hf Hf Hf Hf O O O O Hf Hf O O O Hf O Hf O O O Hf Hf O O Hf O O Hf O Hf O O O Hf Hf O O O O O O Hf O O O O O O O O O O Dy Mg Dy Mg O Mg Dy Dy O O O O Mg O O O O O", "tags": "011011101101010001010010001001110010000111001101111111010001000001001111211122121221111211221111112221122222122211212222221212211111221222121111111111111111111111", "positions_angstrom": [[2.528, 2.356, 8.042], [2.217, 7.966, 11.32], [8.912, 2.705, 11.317], [9.384, 2.866, 5.77], [3.558, 2.82, 12.613], [2.115, 4.838, 11.33], [5.428, 5.611, 17.755], [5.701, 1.542, 8.428], [3.715, 2.997, 10.053], [2.013, 8.28, 12.894], [9.777, 0.232, 6.039], [7.587, 9.711, 10.19], [1.121, 2.605, 8.816], [10.211, 1.799, 11.309], [4.651, 5.591, 5.5], [5.046, 5.304, 8.654], [5.757, 1.38, 6.815], [9.217, 9.551, 10.091], [10.267, 6.33, 7.855], [0.614, 9.035, 13.121], [6.161, 8.542, 8.157], [0.676, 4.146, 8.66], [3.969, 9.76, 15.717], [8.3, 8.687, 6.488], [2.06, 7.514, 8.64], [2.782, 2.344, 6.424], [3.168, 9.363, 13.268], [6.246, 7.569, 5.714], [6.214, 5.723, 7.622], [9.725, 8.069, 10.556], [2.146, 6.905, 13.712], [8.337, 4.206, 15.542], [2.756, 3.814, 5.736], [6.211, 10.37, 6.34], [6.651, 7.403, 10.553], [10.495, 1.789, 7.975], [9.468, 9.701, 8.494], [2.093, 6.323, 6.331], [4.251, 1.66, 6.202], [4.868, 9.379, 10.223], [0.995, 2.153, 10.32], [5.658, 1.868, 11.167], [6.706, 8.83, 6.66], [8.045, 3.649, 6.356], [3.348, 0.005, 14.346], [6.6, 8.873, 15.728], [3.29, 5.213, 6.318], [5.165, 7.054, 12.69], [9.072, 3.326, 14.418], [4.654, 6.298, 9.889], [5.034, 2.092, 12.671], [5.83, 4.004, 9.336], [0.516, 2.0, 12.704], [-0.035, 8.616, 15.608], [1.117, 7.121, 7.369], [5.023, 8.522, 15.993], [1.428, 1.684, 5.775], [7.371, 4.934, 5.528], [9.78, 4.975, 8.621], [3.382, 3.896, 11.364], [6.162, 5.963, 6.017], [6.855, 2.518, 6.379], [9.676, 9.382, 6.923], [8.59, 4.231, 7.796], [10.389, 1.69, 6.343], [6.281, 8.847, 9.783], [3.717, 4.89, 7.849], [0.492, 8.458, 6.678], [5.685, 6.181, 11.403], [9.489, 5.408, 10.123], [5.251, 2.514, 9.69], [9.9, 9.181, 14.191], [3.605, 8.966, 23.294], [3.636, 4.478, 17.591], [2.323, 3.09, 18.33], [10.524, 5.399, 19.481], [1.856, 2.565, 22.863], [1.857, 7.814, 22.861], [0.448, 4.084, 17.717], [7.108, 6.525, 23.23], [7.355, 5.346, 19.609], [3.606, 5.15, 21.763], [5.357, 7.813, 22.862], [5.081, 3.022, 18.021], [3.607, 5.448, 19.575], [7.314, 2.563, 19.153], [10.369, 2.525, 18.864], [0.11, 10.4, 21.763], [0.049, 7.948, 19.307], [5.039, 8.485, 17.638], [0.104, 3.716, 23.287], [5.355, 9.28, 21.474], [1.681, 1.36, 19.111], [5.536, 1.334, 19.067], [5.15, 7.013, 19.242], [0.286, 1.836, 14.569], [6.887, 4.175, 18.062], [4.032, 4.052, 15.674], [0.107, 6.526, 23.23], [3.608, 1.276, 23.236], [1.857, 4.029, 21.472], [7.23, 9.291, 17.708], [0.134, 9.098, 17.471], [8.859, 9.284, 21.47], [1.859, 1.303, 21.282], [8.86, 6.555, 21.276], [8.856, 2.563, 22.856], [0.107, 8.968, 23.288], [8.899, 1.226, 19.191], [7.104, 3.714, 23.283], [5.353, 1.301, 21.276], [7.108, 1.274, 23.227], [8.874, 6.812, 19.183], [1.823, 6.859, 19.126], [5.356, 6.552, 21.278], [6.144, 2.852, 13.569], [5.355, 2.564, 22.857], [8.856, 4.033, 21.468], [8.862, 1.304, 21.274], [0.106, 5.149, 21.761], [1.859, 6.551, 21.278], [7.107, 10.398, 21.761], [0.069, 0.128, 19.719], [3.607, 3.717, 23.289], [8.886, 0.012, 17.606], [7.106, 5.15, 21.761], [3.607, 10.399, 21.767], [1.892, 5.525, 17.5], [8.75, 7.911, 17.501], [8.912, 4.614, 17.126], [7.012, 7.913, 19.277], [3.644, 0.482, 19.41], [1.859, 9.278, 21.47], [8.858, 7.816, 22.858], [7.091, 0.028, 19.598], [3.606, 6.524, 23.233], [0.107, 1.275, 23.233], [5.354, 4.031, 21.467], [3.484, 8.034, 19.574], [7.107, 8.966, 23.287], [7.704, 5.53, 14.945], [2.169, 0.965, 14.79], [1.886, 8.111, 17.57], [0.63, 3.18, 16.057], [6.949, 7.275, 14.061], [3.234, 9.45, 18.022], [5.343, 2.235, 15.643], [3.477, 8.183, 9.87], [5.933, 0.58, 17.304], [7.838, 3.625, 12.611], [3.813, 5.688, 13.925], [0.996, 6.481, 10.382], [7.11, 3.292, 16.201], [9.629, 0.261, 14.543], [7.146, 5.518, 11.996], [1.562, 0.162, 17.598], [8.393, 6.711, 10.975], [4.776, 7.131, 15.275], [4.682, 4.826, 11.852], [9.893, 0.232, 10.947], [8.642, 8.391, 13.57], [4.672, 0.885, 13.8]]}, "notes_on_the_results": {"known_limit": "Where our DFT code holds a lanthanide's 4f shell in the core, it uses pslibrary's PAW files with an added f projector. That projector was set by agreement with VASP, so a repeat in VASP isn't wholly independent. "}, "run_times": ["melt and quench of 2 cells with the learned potential PET-MAD, 64 runs (162 atoms): 2,444 to 7,464 s each on 4 vCPUs (AMD EPYC, Intel Xeon).", "r²SCAN relaxation in our DFT code, 128 runs (162 atoms): 111 to 1,557 s each on 16 vCPUs (AMD EPYC, Intel Xeon).", "HSE06 single point in our DFT code, 4 runs (162 atoms): 434 to 1,188 s each on 16 vCPUs (AMD EPYC, Intel Xeon)."]}